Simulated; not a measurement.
{"formula": "AgInSnSe4", "space_group": "I-4", "property": "infrared spectrum", "method": {"name": "r²SCAN+rVV10, from the harmonic vibrations at Γ and the Born charges, with the response to a field in r²SCAN", "program": "dft", "known_error": "In our tests of r²SCAN on 200 measured infrared and Raman lines of 41 crystals, half of the frequencies were within 1.6% and nine in ten within 7%, soft ones worst, but no intensity was compared with a measurement."}, "notes": ["By symmetry, the optical modes are 3A, seen in Raman spectra alone; and 5B + 5E, seen in both Raman and infrared spectra.", "Only a few kinds of bond are examined in naming a mode's motion, so it may also stretch others.", "The lines are at their harmonic, transverse frequencies. Stability away from Γ wasn't calculated. Intensities are areas, averaged over directions and for a mole of the formula as it's written. A relative one has the largest as 100, and is null where symmetry forbids the line. Brackets give the direction of the field that is absorbed. Only the main shares of the kinetic energy are given.", "The values leave out spin–orbit coupling.", "The remaining notes are on the crystal's structure and ground state.", "r²SCAN+rVV10 puts Cu's and Ag's filled d levels too high, so such a compound's gap is typically 0.6 to 1.1 eV too narrow, and can close."], "structure": {"cell": {"a": 5.866, "c": 11.311}, "sites": [["Ag", "2a", 0, 0, 0], ["In", "2c", 0, 0.5, 0.25], ["Sn", "2b", 0, 0, 0.5], ["Se", "8g", 0.218, 0.2672, 0.6374]], "relaxed_in": "r²SCAN+rVV10", "starting_structure": "a calculated one from the Materials Project"}, "values": {"infrared_active_lines": 10, "strongest_line_cm-1": 206, "its_intensity_km_per_mol": 332, "total_intensity_km_per_mol": 1013, "highest_polar_longitudinal_frequency_cm-1": 249, "lines": [{"frequency_cm-1": 44, "symmetry": "E (⊥ c)", "relative_intensity": 1, "raman_active": true, "kinetic_energy": "Ag 47%, Se 38%"}, {"frequency_cm-1": 58, "symmetry": "B (∥ c)", "relative_intensity": 2, "raman_active": true, "kinetic_energy": "Ag 54%, Se 21%, Sn 16%"}, {"frequency_cm-1": 79, "symmetry": "E (⊥ c)", "relative_intensity": 1, "raman_active": true, "kinetic_energy": "Se 41%, Sn 37%, In 19%"}, {"frequency_cm-1": 95, "symmetry": "B (∥ c)", "relative_intensity": 9, "raman_active": true, "kinetic_energy": "Se 45%, In 44%"}, {"frequency_cm-1": 126, "symmetry": "A", "relative_intensity": null, "raman_active": true, "kinetic_energy": "Se 100%"}, {"frequency_cm-1": 136, "symmetry": "E (⊥ c)", "relative_intensity": 30, "raman_active": true, "kinetic_energy": "Se 62%, Ag 33%"}, {"frequency_cm-1": 147, "symmetry": "B (∥ c)", "relative_intensity": 21, "raman_active": true, "kinetic_energy": "Se 59%, Ag 26%"}, {"frequency_cm-1": 167, "symmetry": "A", "relative_intensity": null, "raman_active": true, "kinetic_energy": "Se 100%"}, {"frequency_cm-1": 185, "symmetry": "B (∥ c)", "relative_intensity": 45, "raman_active": true, "kinetic_energy": "Se 72%, In 28%", "motion": "stretches In–Se"}, {"frequency_cm-1": 195, "symmetry": "A", "relative_intensity": null, "raman_active": true, "kinetic_energy": "Se 100%", "motion": "stretches Sn–Se"}, {"frequency_cm-1": 206, "symmetry": "E (⊥ c)", "relative_intensity": 100, "raman_active": true, "kinetic_energy": "Se 55%, In 43%", "motion": "stretches In–Se"}, {"frequency_cm-1": 226, "symmetry": "E (⊥ c)", "relative_intensity": 60, "raman_active": true, "kinetic_energy": "Se 57%, Sn 42%", "motion": "stretches Sn–Se"}, {"frequency_cm-1": 239, "symmetry": "B (∥ c)", "relative_intensity": 34, "raman_active": true, "kinetic_energy": "Se 55%, Sn 44%", "motion": "stretches Sn–Se"}]}, "ground_state": {"method": "r²SCAN+rVV10", "program": "dft", "energy_above_hull_meV_per_atom": 6, "magnetic_order": "none"}, "notes_on_the_results": {"notes": ["The Born charges, as means over directions and each element's atoms, are 1.10 for Ag, 2.89 for In, 3.04 for Sn and −1.76 for Se. A line's dipole needn't follow from the mean Born charges, since their principal values run from −2.61 to −1.00 for Se."]}, "run_times": {"this_property": ["r²SCAN+rVV10 finite-difference Γ-point phonons with their ground state (7 atoms, 128 k-points): 70 s on 16 vCPUs (Intel Xeon).", "r²SCAN DFPT permittivity and Born charges with their ground state (7 atoms, 128 k-points, 432-point k-mesh for the density and further k-points of its own for the field's response): 3.4 min on 4 vCPUs (AMD EPYC 9R45).", "Together these used 32 vCPU-minutes."]}}